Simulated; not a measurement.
{"formula": "C12H13N3O4S", "space_group": "P-1", "property": "refractive index and optical absorption", "method": {"name": "r²SCAN+rVV10 by independent particles, moved to HSE06's gap, without excitons, local fields, phonons or spin–orbit coupling", "program": "dft", "known_error": "In our tests on three crystals of molecules or rare-gas atoms the refractive index was 6 to 9% too high, partly because their relaxed cells are denser than the measured ones."}, "notes": ["Local fields, which are strong in a molecule or a molecular ion, would lower the index most along its bonds, and can halve the birefringence, though they hardly changed a carbonate's.", "The onsets rest on HSE06's gap, which is too narrow in such crystals, and leave out excitons, which lower a real edge and so take back much of that error, or reverse it. In our two tests, that gap lay 0.3 and 0.4 eV above the measured edge of absorption.", "Coordinates of k are in the reciprocal axes of the conventional cell."], "caution": "Some of these results are doubtful; see the notes after them.", "values": {"refractive_index_at_long_wavelengths": 1.81, "electronic_permittivity": 3.29, "refractive_index_at_589_nm": 1.93, "refractive_index_at_589_nm_by_polarisation": {"at 4° from b": 1.79, "at 37° from a": 1.87, "at 37° from c": 2.12}, "birefringence_at_long_wavelengths": 0.187, "birefringence_at_589_nm": 0.324, "abbe_number": null, "onset_of_direct_absorption_at_1_per_μm_eV": 2.16, "onset_above_band_gap_eV": 0.1, "onset_of_direct_absorption_at_10_per_μm_eV": 3.85, "direct_absorption_at_589_nm_per_μm": 0, "efficiency_of_an_ideal_solar_cell_0.5_μm_thick_by_direct_absorption_percent": 11.2}, "structure": {"cell": {"a": 6.82, "b": 7.114, "c": 14.091, "alpha": 89.14, "beta": 82.6, "gamma": 67.38}, "sites": [["C", "2i", 0.0194, 0.1602, 0.3492], ["C", "2i", 0.0543, 0.6313, 0.1303], ["C", "2i", 0.0777, 0.2572, 0.5324], ["C", "2i", 0.1027, 0.2268, 0.9315], ["C", "2i", 0.1221, 0.7242, 0.4888], ["C", "2i", 0.1541, 0.7748, 0.5788], ["C", "2i", 0.2112, 0.4603, 0.7837], ["C", "2i", 0.2205, 0.1454, 0.3683], ["C", "2i", 0.2492, 0.1894, 0.4605], ["C", "2i", 0.3786, 0.314, 0.8392], ["C", "2i", 0.4151, 0.0734, 0.2954], ["C", "2i", 0.4429, 0.953, 0.8713], ["H", "2i", -0.0024, 0.1175, 0.279], ["H", "2i", 0.0605, 0.7158, 0.1937], ["H", "2i", 0.0576, 0.0992, 0.9515], ["H", "2i", 0.098, 0.2921, 0.6039], ["H", "2i", 0.1044, 0.3064, 0.9971], ["H", "2i", 0.2144, 0.5645, 0.0901], ["H", "2i", 0.205, 0.387, 0.7172], ["H", "2i", 0.2543, 0.5907, 0.7673], ["H", "2i", 0.2458, 0.2238, 0.1873], ["H", "2i", 0.3098, 0.765, 0.5926], ["H", "2i", 0.4069, 0.1708, 0.4754], ["H", "2i", 0.3938, 0.3966, 0.9009], ["H", "2i", 0.4668, 0.7459, 0.2054], ["O", "2i", 0.0041, 0.5352, 0.8396], ["O", "2i", 0.2774, 0.5837, 0.3374], ["O", "2i", 0.4061, 1.0072, 0.6805], ["O", "2i", 0.474, 0.6577, 0.4273], ["N", "2i", 0.3037, 0.6504, 0.4127], ["N", "2i", 0.3158, 0.1498, 0.8768], ["N", "2i", 0.3796, 0.1024, 0.2011], ["S", "2i", 0.4026, 0.7745, 0.9402]], "relaxed_in": "r²SCAN+rVV10", "starting_structure": "a measured one from the Crystallography Open Database"}, "ground_state": {"method": "r²SCAN+rVV10", "program": "dft", "energy_above_hull_meV_per_atom": 320, "magnetic_order": "none"}, "notes_on_the_results": {"notes": ["Every transition is moved up by 0.87 eV, which makes the least direct gap 2.15 eV, as in HSE06. The band gap in HSE06 is 2.07 eV, and without phonons nothing is absorbed between the two.", "The transition across r²SCAN+rVV10's least direct gap, at a point near k = (0.25, 0.46, −0.16), is weak: its Kane energy 2|p|²/m is 0.02 eV, as a mean over polarisations. The first transition at that point whose mean Kane energy is 1 eV or more lies 2.47 eV higher.", "Some polarisation reaches 1 per μm at 2.15 eV, but from 2.72 to 3.41 eV none does, and only at 3.78 eV do they all. The first polarisation lies at 32° from c and the last at 44° from b, 82° apart. In between, the strongest absorption falls back to 0.00 per μm, at 3.24 eV.", "Up to 9 eV, the mean ε₂, smoothed by 0.1 eV, has 6 peaks, of which the lowest in energy and the most prominent are 0.30 at 2.3 eV, 2.7 at 4.6 eV, 2.3 at 6.2 eV and 1.5 at 8.1 eV.", "The mean index rises by 0.0041 from 656 to 486 nm, for an Abbe number of 229.6, which doesn't count, since the crystal absorbs at or near those wavelengths.", "Sunlight (AM1.5G) offers 13.2 mA/cm² above the band gap of 2.07 eV, of which a film 500 nm thick on a mirror, with no reflection at its front, absorbs 6.9 by direct transitions. With only the radiative loss of a perfect absorber with that gap, a film's efficiency would be 11.2%.", "A weaker band lies below the main absorption, and the onset at 1 per μm may be either's.", "The remaining notes are on the crystal's structure and ground state.", "Its volume ends 6% smaller than in the measured structure from which it began. The calculation leaves out thermal and zero-point expansion.", "In our tests on crystals of molecules, so narrow a gap in r²SCAN+rVV10 was typically 25 to 40% narrower than HSE06's, which may itself be too narrow."]}, "run_times": {"this_property": ["HSE06 single point with band energies (66 atoms, 18 k-points, bands at 7 k-points): 67 s on 32 vCPUs (Intel Xeon).", "r²SCAN+rVV10 single point with independent-particle optics (66 atoms, 32 k-points, 16-point k-mesh for the optics, 261 bands, k·p interpolation between the k-points): 39 s on 16 vCPUs (Intel Xeon).", "r²SCAN+rVV10 single point with independent-particle optics (66 atoms, 32 k-points, 1 k-point for the optics, 79 empty bands): 43 s on 16 vCPUs (Intel Xeon).", "Together these used 58 vCPU-minutes."]}}